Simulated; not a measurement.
{"formula": "Ni3VO4(AsO4)", "space_group": "C2/m", "property": "phonon spectrum", "method": {"name": "harmonic phonons by finite displacements in r²SCAN+U", "program": "The DFT code for the forces and phonopy 4.13 for the interpolation, with our own scripts for the force constants and sums", "known_error": "In our tests of r²SCAN on magnetic insulators, mostly with a U, the highest optical frequency at Γ, without any longitudinal shift, was typically 1% from the measured one and at worst 35% (17 crystals), and the entropy, which lacks the spins' part, up to 22% too low (4)."}, "notes": ["The force constants are from frozen waves at 8 distinct wavevectors, on a superlattice that is at least 11 Å across.", "Its magnetic state has less symmetry than its space group, as has any distortion that comes with it, which can split modes, and where it makes two kinds of one named point, the softer is listed.", "The LO–TO splitting is from Born charges and ε∞ found by perturbation theory with PBEsol+U, on the crystal as relaxed in PBEsol+U, with a U of 6.2 eV on Ni and 2.4 eV on V, so the longitudinal modes and the highest frequency are less sure than the rest.", "The optical frequencies at Γ are without the shift of the longitudinal modes.", "The sums over the modes are given whether or not the crystal survives to each temperature, and leave out anharmonicity, thermal expansion and the spins' part.", "An instability between the calculated wavevectors could be missed, as could a weak one to a uniform strain.", "The Debye temperature is that of a Debye spectrum with the same mean frequency, and can lie far from the usual one, which rests on the sound waves.", "The dispersion's lines are in the reciprocal axes of the conventional cell, and run from Γ up to the wave that doubles the primitive cell. A point with * is interpolated, which is least sure for the lowest branches, and can make a real mode imaginary. At ζ = 0 the longitudinal modes have their shift for that direction. The moments make some equivalent directions unlike. Each line is only one of those, and its indices don't say which.", "Wavevectors q are in the reciprocal axes of the conventional cell.", "The remaining notes are on the crystal's structure and ground state.", "In our tests on oxides of divalent Mn or Ni, the gap in r²SCAN with a U was mostly too narrow, by up to 1.8 eV.", "r²SCAN+U can choose the wrong magnetic order, or give one to a crystal that really has none."], "structure": {"cell": {"a": 11.34, "b": 5.923, "c": 8.205, "beta": 89.98}, "sites": [["Ni", "2a", 0, 0, 0], ["Ni", "2d", 0, 0.5, 0.5], ["Ni", "8j", 0.1319, 0.2493, 0.7473], ["V", "4i", 0.377, 0, 0.8823], ["As", "4i", 0.1251, 0, 0.383], ["O", "4i", 0.0036, 0, 0.2509], ["O", "4i", 0.247, 0, 0.2647], ["O", "4i", 0.2493, 0, 0.771], ["O", "4i", 0.4987, 0, 0.2536], ["O", "8j", 0.1181, 0.2659, 0.9977], ["O", "8j", 0.1212, 0.2363, 0.4981]], "relaxed_in": "r²SCAN+U (U = 2.4 eV on Ni and 1 eV on V)", "starting_structure": "a calculated one from the Materials Project"}, "values": {"has_imaginary_modes": false, "highest_frequency_cm-1": 919, "optical_frequencies_at_gamma_cm-1": [124, 138, 144, 147, 153, 156, 166, 173, 173, 179, 180, 186, 187, 198, 199, 202, 215, 218, 229, 235, 249, 253, 255, 268, 273, 292, 293, 295, 310, 314, 319, 320, 323, 325, 326, 331, 333, 336, 349, 349, 351, 378, 385, 392, 399, 403, 422, 436, 441, 446, 454, 462, 466, 468, 478, 486, 494, 505, 507, 653, 660, 663, 694, 783, 788, 801, 801, 803, 808, 810, 819, 827, 833, 849, 875], "highest_longitudinal_frequency_at_gamma_cm-1": 919, "frequencies_at_zone_boundary_cm-1": {"q = (0, 0, 1/2)": [71, 74, 74, 80, 125, 138, 146, 151, 158, 160, 166, 170, 173, 174, 185, 186, 189, 197, 198, 200, 226, 238, 248, 254, 254, 259, 282, 288, 292, 296, 299, 306, 316, 320, 322, 328, 330, 330, 331, 334, 336, 344, 348, 353, 374, 377, 395, 398, 403, 417, 438, 440, 450, 462, 464, 467, 474, 483, 489, 496, 502, 512, 661, 662, 696, 699, 787, 788, 799, 804, 805, 810, 818, 822, 830, 844, 863, 899], "q = (1, 0, 0)": [87, 94, 112, 128, 135, 136, 147, 154, 160, 165, 167, 173, 182, 184, 189, 189, 194, 196, 206, 208, 226, 241, 242, 245, 254, 254, 255, 258, 266, 269, 272, 278, 299, 312, 326, 333, 336, 340, 342, 347, 352, 362, 373, 377, 379, 380, 387, 402, 403, 423, 438, 438, 446, 447, 458, 467, 467, 476, 491, 504, 507, 514, 652, 660, 679, 728, 779, 790, 791, 796, 800, 814, 815, 822, 822, 850, 861, 914], "q = (1, 0, 1/2)": [108, 110, 112, 118, 124, 132, 132, 136, 162, 165, 169, 171, 174, 176, 196, 198, 206, 209, 215, 218, 222, 228, 246, 246, 248, 251, 257, 260, 264, 264, 272, 275, 311, 314, 320, 332, 339, 344, 347, 352, 355, 358, 362, 363, 374, 387, 387, 396, 407, 416, 430, 439, 443, 460, 461, 465, 481, 487, 491, 495, 503, 519, 662, 667, 681, 694, 783, 788, 790, 790, 798, 810, 815, 816, 834, 846, 885, 902], "q = (1/2, 1/2, 0)": [111, 111, 114, 119, 145, 147, 155, 159, 163, 165, 165, 174, 178, 181, 187, 190, 196, 198, 214, 218, 230, 232, 239, 240, 247, 248, 262, 270, 276, 282, 298, 304, 314, 316, 318, 320, 324, 326, 336, 340, 349, 354, 367, 371, 380, 382, 390, 405, 410, 422, 434, 436, 444, 461, 462, 468, 472, 475, 482, 485, 505, 512, 662, 666, 669, 676, 785, 787, 802, 804, 807, 813, 829, 833, 841, 846, 863, 892], "q = (1/2, 1/2, 1/2)": [117, 121, 122, 126, 132, 136, 140, 142, 155, 159, 167, 172, 190, 193, 196, 197, 200, 201, 207, 213, 228, 230, 234, 240, 245, 259, 260, 264, 268, 281, 310, 313, 314, 315, 321, 324, 327, 329, 336, 344, 346, 351, 362, 363, 375, 376, 384, 399, 416, 419, 433, 440, 454, 459, 463, 472, 473, 478, 480, 487, 509, 510, 659, 664, 667, 677, 786, 792, 793, 802, 813, 813, 829, 831, 835, 850, 866, 890]}, "dispersion_cm-1": {"(ζ, 0, 0)": {"ζ = 0": [0, 0, 0, 124, 138, 144, 147, 153, 156, 166, 173, 174, 179, 181, 186, 187, 198, 199, 202, 215, 219, 229, 235, 249, 253, 255, 270, 273, 293, 295, 301, 314, 317, 319, 323, 324, 326, 331, 333, 336, 345, 349, 351, 353, 378, 385, 393, 399, 403, 422, 436, 441, 446, 454, 462, 468, 469, 478, 492, 494, 505, 507, 654, 660, 694, 737, 783, 787, 801, 802, 803, 808, 811, 819, 827, 849, 851, 912], "ζ = 1/2*": [49, 52, 99, 138, 140, 140, 147, 147, 158, 162, 162, 177, 181, 186, 187, 189, 191, 195, 199, 210, 228, 234, 238, 246, 250, 254, 263, 273, 274, 283, 287, 302, 306, 316, 323, 326, 332, 336, 341, 343, 350, 354, 358, 361, 378, 386, 390, 403, 404, 423, 437, 443, 444, 455, 456, 466, 467, 478, 492, 499, 506, 511, 653, 660, 687, 733, 781, 789, 795, 798, 804, 812, 813, 821, 824, 850, 856, 914], "ζ = 1": [87, 94, 112, 128, 135, 136, 147, 154, 160, 165, 167, 173, 182, 184, 189, 189, 194, 196, 206, 208, 226, 241, 242, 245, 254, 254, 255, 258, 266, 269, 272, 278, 299, 312, 326, 333, 336, 340, 342, 347, 352, 362, 373, 377, 379, 380, 387, 402, 403, 423, 438, 438, 446, 447, 458, 467, 467, 476, 491, 504, 507, 514, 652, 660, 679, 728, 779, 790, 791, 796, 800, 814, 815, 822, 822, 850, 861, 914]}, "(0, ζ, 0)": {"ζ = 0": [0, 0, 0, 124, 138, 145, 147, 153, 156, 166, 173, 173, 179, 180, 186, 187, 198, 199, 202, 215, 218, 229, 235, 251, 253, 268, 273, 281, 292, 293, 295, 310, 314, 319, 320, 323, 325, 326, 331, 333, 336, 349, 351, 355, 379, 385, 392, 399, 407, 422, 441, 443, 446, 454, 466, 468, 476, 478, 486, 494, 505, 518, 653, 660, 663, 694, 783, 801, 801, 803, 805, 810, 819, 827, 833, 849, 875, 887], "ζ = 1/2*": [104, 107, 122, 127, 138, 146, 150, 152, 163, 167, 172, 174, 178, 181, 188, 193, 193, 199, 212, 223, 231, 231, 233, 242, 244, 254, 263, 264, 278, 283, 294, 305, 311, 312, 319, 320, 326, 331, 338, 344, 347, 359, 360, 373, 381, 384, 386, 407, 412, 422, 425, 437, 450, 459, 462, 470, 474, 476, 478, 485, 508, 512, 659, 666, 668, 677, 781, 791, 793, 808, 812, 823, 824, 835, 836, 844, 863, 894], "ζ = 1": [87, 94, 112, 128, 135, 136, 147, 154, 160, 165, 167, 173, 182, 184, 189, 189, 194, 196, 206, 208, 226, 241, 242, 245, 254, 254, 255, 258, 266, 269, 272, 278, 299, 312, 326, 333, 336, 340, 342, 347, 352, 362, 373, 377, 379, 380, 387, 402, 403, 423, 438, 438, 446, 447, 458, 467, 467, 476, 491, 504, 507, 514, 652, 660, 679, 728, 779, 790, 791, 796, 800, 814, 815, 822, 822, 850, 861, 914]}, "(0, 0, ζ)": {"ζ = 0": [0, 0, 0, 124, 138, 144, 147, 153, 156, 166, 173, 173, 179, 181, 186, 187, 198, 199, 202, 215, 219, 229, 235, 249, 253, 255, 273, 276, 293, 294, 295, 311, 314, 319, 321, 323, 326, 330, 331, 333, 339, 349, 351, 354, 378, 385, 399, 403, 404, 422, 436, 441, 446, 458, 462, 468, 471, 478, 494, 496, 505, 507, 660, 662, 694, 701, 783, 788, 801, 803, 808, 810, 819, 827, 830, 849, 854, 899], "ζ = 1/4*": [37, 40, 69, 105, 112, 148, 156, 156, 161, 164, 166, 171, 172, 181, 184, 188, 193, 198, 203, 204, 218, 234, 241, 248, 255, 267, 272, 279, 292, 296, 300, 309, 315, 320, 320, 326, 327, 330, 331, 334, 338, 348, 349, 358, 365, 392, 394, 400, 403, 418, 437, 441, 448, 463, 465, 467, 469, 481, 492, 496, 503, 510, 661, 662, 695, 700, 784, 788, 800, 804, 806, 810, 819, 825, 830, 845, 860, 899], "ζ = 1/2": [71, 74, 74, 80, 125, 138, 146, 151, 158, 160, 166, 170, 173, 174, 185, 186, 189, 197, 198, 200, 226, 238, 248, 254, 254, 259, 282, 288, 292, 296, 299, 306, 316, 320, 322, 328, 330, 330, 331, 334, 336, 344, 348, 353, 374, 377, 395, 398, 403, 417, 438, 440, 450, 462, 464, 467, 474, 483, 489, 496, 502, 512, 661, 662, 696, 699, 787, 788, 799, 804, 805, 810, 818, 822, 830, 844, 863, 899]}}, "density_of_states": {"bin_width_cm-1": 50, "percent_of_modes": [0, 2, 7, 13, 9, 8, 13, 9, 6, 9, 3, 0, 0, 5, 0, 4, 8, 2, 0]}, "mean_frequency_cm-1": 397, "mean_frequency_by_element_cm-1": {"Ni": 223, "V": 411, "As": 328, "O": 469}, "debye_temperature_of_the_mean_frequency_K": 762, "widest_gap_cm-1": 132, "branch_groups": [{"branches": 62, "range_cm-1": [0, 519], "kinetic_energy_percent": {"O": 57, "Ni": 29}}, {"branches": 4, "range_cm-1": [651, 740], "kinetic_energy_percent": {"O": 79, "V": 14}}, {"branches": 12, "range_cm-1": [779, 919], "kinetic_energy_percent": {"O": 81, "V": 12}}], "zero_point_energy_meV_per_atom": 73.9, "vibrational_free_energy_meV_per_atom": {"50 K": 74, "100 K": 73, "200 K": 66, "298 K": 52, "600 K": -26, "1000 K": -183}, "vibrational_entropy_J_per_K_mol_atoms": {"50 K": 0.6, "100 K": 3.3, "200 K": 10.5, "298 K": 17.0, "600 K": 31.5, "1000 K": 43.5}, "isochoric_heat_capacity_J_per_K_mol_atoms": {"50 K": 1.7, "100 K": 6.7, "200 K": 14.2, "298 K": 18.2, "600 K": 22.7, "1000 K": 24.1}, "isochoric_specific_heat_at_298_K_J_per_g_K": 0.552, "mean_on_site_force_constant_N_per_m": {"Ni": 200, "V": 731, "As": 722, "O": 252}, "rms_displacement_along_one_axis_at_298_K_Å": {"Ni": 0.067, "V": 0.06, "As": 0.058, "O": 0.076}, "rms_displacement_along_one_axis_at_0_K_Å": {"Ni": 0.039, "V": 0.036, "As": 0.033, "O": 0.054}, "rms_displacement_by_axis_at_298_K_Å": {"Ni": {"a": 0.07, "b": 0.065, "c": 0.066}, "V": {"a": 0.058, "b": 0.062, "c": 0.059}, "As": {"a": 0.056, "b": 0.06, "c": 0.057}, "O": {"a": 0.077, "b": 0.075, "c": 0.076}}}, "ground_state": {"method": "r²SCAN+U", "program": "dft", "energy_above_hull_meV_per_atom": 0, "magnetic_order": "antiferromagnetic"}, "notes_on_the_results": {"notes": ["The zone's boundary is listed only where a wave doubles the cell. The softest mode there has 42% of its kinetic energy on Ni, 27% on O and 24% on As, and moves the atoms mostly along a.", "The forces are those of its calculated antiferromagnetic order at 0 K."]}, "run_times": {"this_property": ["r²SCAN+U single point, 369 runs (spin-polarised): from 49 s (52 atoms, 48 k-points) to 10 min (104 atoms, 24 k-points) on 16 vCPUs, summing to 24 h.", "PBEsol+U single point, 2 runs (52 atoms, spin-polarised): 18 s (24 k-points) and 61 s (80 k-points) on 16 vCPUs.", "PBEsol+U relaxation (52 atoms, 24 k-points, spin-polarised, 5 steps): 64 s on 16 vCPUs (Intel Xeon).", "PBEsol+U single point with band energies, 2 runs (52 atoms, 80 k-points, spin-polarised): 2.0 min (bands at 53 k-points) and 2.8 min (bands at 46 k-points) on 16 vCPUs (Intel Xeon).", "PBEsol+U DFPT permittivity and Born charges with their ground state (52 atoms, 36 k-points, further k-points of its own for the field's response, spin-polarised): 10 min on 16 vCPUs (Intel Xeon).", "phonopy, phonon spectrum and thermal properties from given force constants (26 atoms): 12 s on 4 vCPUs (AMD EPYC).", "phonopy, phonon density of states from given force constants (26 atoms): 5 s on 4 vCPUs (AMD EPYC).", "phonopy, phonon dispersion from given force constants (26 atoms): 2 s on 4 vCPUs (AMD EPYC).", "Together these used 391 vCPU-hours."]}}